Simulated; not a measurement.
{"formula": "Ba2PaBr8", "space_group": "C2/m", "property": "relaxed structure and formation energy", "method": {"name": "r²SCAN+rVV10", "program": "dft", "known_error": "On compounds of Pa to Cm in our tests, with or without rVV10, it missed over 50 measured formation enthalpies by 0.07 to 0.08 eV per atom and 147 volumes by 2.2% on average. Its competing phases and elements may have used any of our builds. Put on one zero, their energies agreed within 0.13 meV per atom in nine of ten, but about one magnetic run in fifty ended in another state."}, "notes": ["A learned potential took the relaxation's first steps, and DFT finished it. No distortion of lower symmetry was looked for, except any that an order of spins or orbitals brings, so the crystal may be unstable against one.", "The values with spin–orbit coupling rest on a further run, with no atom moved and the spins started along c. All the others leave it out. With Pa to Cm we haven't tested the coupling's effect on the formation energy against measurement, and it can differ much between functionals and between programs.", "The hull is built from a list of measured and predicted phases of these elements, in the same method. Most of those were relaxed by a learned potential and then loosely by DFT, which in a few left the potential's cell as it was.", "In our tests the cohesive energies of Th to Cm missed by up to 1 eV per atom.", "A label such as Br1 counts that element's sites, in the structure's order.", "The formation energy is relative to bcc Ba, tetragonal Pa and solid Br₂.", "Our list of phases has no other structure of this formula, so none was compared.", "Few compounds of Pa have been made, so a missing competing phase is likelier than usual.", "A partly filled 5f shell has several states in r²SCAN, and a calculation can end in one that is up to 0.1 eV per atom above the lowest, with another gap and another ranking of the magnetic orders.", "The moments on protactinium are the spins alone, without the orbital moment, which opposes the spin and is usually as large or larger. The real moments on protactinium, and their order, may be quite different, or they may vanish.", "Protactinium has no stable isotope, so this crystal is radioactive.", "With spin–orbit coupling a gap in r²SCAN+rVV10 is usually too narrow, so it needn't be nearer the real one than the gap without.", "r²SCAN+rVV10 can choose the wrong magnetic order, or give one to a crystal that really has none."], "caution": "Some of these results are doubtful; see the notes after them.", "structure": {"cell": {"a": 16.085, "b": 6.886, "c": 7.965, "beta": 94.83}, "sites": [["Ba", "4i", 0.1415, 0, 0.5569], ["Pa", "2a", 0, 0, 0], ["Br", "4i", 0.1719, 0, 0.968], ["Br", "4i", 0.3144, 0, 0.414], ["Br", "8j", 0.0193, 0.2576, 0.272]], "relaxed_in": "r²SCAN+rVV10", "before_relaxation": {"source": "a calculated one from the Alexandria database", "space_group": "C2/m", "cell": {"a": 16.998, "b": 7.017, "c": 8.05, "beta": 92.04}, "sites": [["Ba", "4i", 0.1387, 0, 0.5407], ["Pa", "2a", 0, 0, 0], ["Br", "4i", 0.1628, 0, 0.9521], ["Br", "4i", 0.3139, 0, 0.4377], ["Br", "8j", 0.0178, 0.2548, 0.2684]]}}, "values": {"formation_energy_eV_per_atom": -2.054, "energy_above_hull_meV_per_atom": 107, "cohesive_energy_eV_per_atom": 4.16, "band_gap_eV": 1.11, "gap_is_direct": true, "least_direct_gap_eV": 1.11, "density_g_per_cm3": 4.33, "volume_Å3_per_atom": 39.96, "magnetic_order": "ferromagnetic", "kind_of_order_is_decided_in_this_method": false, "net_moment_μB_per_formula_unit": 1.0, "formation_energy_with_spin_orbit_eV_per_atom": -2.051, "band_gap_with_spin_orbit_eV": 0.99, "dimensions_of_bonding": 3, "is_polar": false, "nearest_neighbours_Å": {"Pa–Br": 2.8, "Ba–Br": 3.09}, "neighbours": {"Ba": "8 Br at 3.09 to 3.52 Å", "Pa": "6 Br at 2.80 Å [PaBr₆ octahedron, angles 79 to 101°]", "Br1": "1 Pa at 2.80 Å and 1 Ba at 3.27 Å", "Br2": "3 Ba (1 at 3.09 and 2 at 3.52 Å)", "Br3": "1 Pa at 2.80 Å and 2 Ba at 3.38 and 3.51 Å"}, "lowest_mixture_of_other_formulas": [{"formula": "BaBr2", "space_group": "Pnma", "share_of_atoms": 0.545, "formation_energy_eV_per_atom": -2.556, "structure_is_from": "the Materials Project"}, {"formula": "PaBr4", "space_group": "I4_1/a", "share_of_atoms": 0.455, "formation_energy_eV_per_atom": -1.688, "structure_is_by_analogy": true}], "energy_above_that_mixture_meV_per_atom": 107}, "notes_on_the_results": {"notes": ["Another state ties with parallel spins, which are shown by convention.", "The lowest orders that were compared lie within 1 meV per magnetic atom of each other, so in this method the crystal would order only below about 10 K, if at all, unless other pairs of spins couple more strongly.", "Through its 8 Br, Ba shares faces with 1 Ba and 1 Pa, edges with 2 Ba and 1 Pa, and corners with 2 Ba. Through its 6 Br, Pa shares faces with 2 Ba, and edges with 2 Ba.", "The PaBr₄ in the mixture lies 4 meV per atom below a measured form, which is in space group I4_1/amd (COD 1527192).", "The magnetic order is undecided, since the lowest states are too close to rank with confidence.", "The gap depends on the order: in r²SCAN+rVV10 and on the same k-points, another state, with opposed spins and no net moment, has a gap that is 0.09 eV wider.", "The band gap is direct, at the zone-boundary point k = (1, 0, −0.5). Both edges of the gap belong to the majority spin. The valence bands are as high at the zone-boundary point k = (0.5, 0.5, −0.5), to within 0.01 eV. r²SCAN puts the filled 5f levels of protactinium too high and the empty ones too low, so the real gap may be much wider than r²SCAN's, as it was by 1.5 to 2 eV in our tests of three dioxides. Here k is in the reciprocal axes of the conventional cell."]}, "run_times": {"relaxation_and_ground_state": ["The learned potential PET-MAD, first guess at the structure, which DFT may not use (11 atoms): 14 s on 4 vCPUs (AMD EPYC).", "r²SCAN+rVV10 single point, 4 runs (11 atoms): from 13 s (30 k-points, light settings) to 31 s (24 k-points, spin-polarised) on 4 vCPUs (Intel Xeon), summing to 85 s.", "r²SCAN+rVV10 single point, 7 runs (spin-polarised, light settings): from 11 s (22 atoms, 16 k-points) to 15 s (22 atoms, 24 k-points) on 16 vCPUs (Intel Xeon), summing to 93 s.", "r²SCAN+rVV10 relaxation, 5 runs (spin-polarised): from 19 s (11 atoms, 30 k-points, 2 steps) to 50 s (22 atoms, 60 k-points, 2 steps) on 16 vCPUs (Intel Xeon), summing to 2.8 min.", "r²SCAN+rVV10 single point with band energies, 4 runs (11 atoms, spin-polarised): from 19 s (18 k-points, bands at 13 k-points) to 40 s (120 k-points, bands at 65 k-points) on 16 vCPUs (Intel Xeon), summing to 2.1 min.", "r²SCAN+rVV10+SOC single point with band energies, 2 runs (11 atoms, 18 k-points): 20 s (bands at 13 k-points) and 35 s (with a search for the band edges over many further k-points) on 16 vCPUs (Intel Xeon).", "Together these used 2.1 vCPU-hours."]}}